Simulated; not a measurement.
{"formula": "C15H9F9Sn", "space_group": "P-1", "property": "relaxed structure and formation energy", "method": {"name": "r²SCAN+rVV10", "program": "dft", "known_error": "On molecular and organic crystals with hydrogen in our tests, none with a Hubbard U, it put 14 formation energies 0.1 eV per atom below their measured enthalpies, and made volumes 5% too small, on average. Its competing phases and elements may have used any of our builds. Put on one zero, their energies agreed within 0.13 meV per atom in nine of ten, but about one magnetic run in fifty ended in another state."}, "notes": ["The values with spin–orbit coupling rest on a further run, with no atom moved. All the others leave it out.", "The hull is built from a list of measured and predicted phases of these elements, in the same method. Most of those were relaxed by a learned potential and then loosely by DFT, which in a few left the potential's cell as it was.", "The formation energy leaves out zero-point energy, which matters with so much hydrogen.", "The cohesive energy is relative to free atoms, and not to free molecules.", "An organic compound can lie far above the hull and still keep, since its bonds change only over high barriers.", "The groups are judged by their atoms' distances, and leave out bonds to metals.", "A label such as C1 counts that element's sites, in the structure's order.", "Our list of phases has no other structure of this formula, so none was compared.", "In a crystal of molecules, the gap in r²SCAN+rVV10 was typically 35 to 45% narrower than by G₀W₀ in our tests."], "structure": {"cell": {"a": 6.756, "b": 11.099, "c": 11.065, "alpha": 64.4, "beta": 81.54, "gamma": 78.43}, "sites": [["Sn", "2i", 0.1008, 0.2753, 0.3957], ["C", "2i", 0.0907, 0.4724, 0.234], ["C", "2i", 0.0998, 0.8177, 0.0222], ["C", "2i", 0.1798, 0.7551, 0.9373], ["C", "2i", 0.178, 0.8016, 0.5226], ["C", "2i", 0.2197, 0.8138, 0.1155], ["C", "2i", 0.2347, 0.2771, 0.563], ["C", "2i", 0.2773, 0.3905, 0.5696], ["C", "2i", 0.3252, 0.1359, 0.3436], ["C", "2i", 0.3024, 0.1544, 0.6652], ["C", "2i", 0.3782, 0.6895, 0.9458], ["C", "2i", 0.3844, 0.3828, 0.6711], ["C", "2i", 0.4151, 0.1433, 0.7653], ["C", "2i", 0.42, 0.7497, 0.1258], ["C", "2i", 0.4587, 0.2584, 0.7703], ["C", "2i", 0.4966, 0.6891, 0.0382], ["H", "2i", -0.0211, 0.5473, 0.2553], ["H", "2i", 0.0555, 0.4677, 0.1432], ["H", "2i", 0.1468, 0.893, 0.4312], ["H", "2i", 0.24, 0.5017, 0.2187], ["H", "2i", 0.237, 0.8262, 0.5942], ["H", "2i", 0.2883, 0.1292, 0.2542], ["H", "2i", 0.3372, 0.0361, 0.4265], ["H", "2i", 0.289, 0.728, 0.4986], ["H", "2i", 0.4706, 0.1711, 0.324], ["F", "2i", 0.0646, 0.756, 0.8492], ["F", "2i", 0.0927, 0.1229, 0.9839], ["F", "2i", 0.137, 0.8696, 0.2], ["F", "2i", 0.2128, 0.5151, 0.4765], ["F", "2i", 0.2563, 0.0395, 0.67], ["F", "2i", 0.3113, 0.3714, 0.9581], ["F", "2i", 0.4174, 0.4967, 0.6738], ["F", "2i", 0.4522, 0.6263, 0.8665], ["F", "2i", 0.4778, 0.0215, 0.8606]], "relaxed_in": "r²SCAN+rVV10", "before_relaxation": {"source": "a measured one from the Crystallography Open Database", "space_group": "P-1", "cell": {"a": 6.764, "b": 11.225, "c": 11.284, "alpha": 66.84, "beta": 83.12, "gamma": 81.09}, "sites": [["Sn", "2i", 0.0939, 0.275, 0.394], ["C", "2i", 0.093, 0.465, 0.2449], ["C", "2i", 0.1091, 0.8161, 0.0262], ["C", "2i", 0.1837, 0.7549, 0.9431], ["C", "2i", 0.1978, 0.7835, 0.5406], ["C", "2i", 0.2305, 0.8147, 0.1165], ["C", "2i", 0.2319, 0.2715, 0.562], ["C", "2i", 0.2803, 0.3814, 0.5752], ["C", "2i", 0.2914, 0.1361, 0.337], ["C", "2i", 0.2939, 0.154, 0.6575], ["C", "2i", 0.3783, 0.6926, 0.9508], ["C", "2i", 0.3862, 0.3731, 0.6755], ["C", "2i", 0.4014, 0.1433, 0.7578], ["C", "2i", 0.4257, 0.7541, 0.1277], ["C", "2i", 0.452, 0.2539, 0.769], ["C", "2i", 0.4962, 0.6937, 0.0405], ["H", "2i", 0.0139, 0.5276, 0.2748], ["H", "2i", 0.0369, 0.4661, 0.1703], ["H", "2i", 0.1893, 0.8606, 0.4628], ["H", "2i", 0.228, 0.4867, 0.2226], ["H", "2i", 0.2517, 0.8016, 0.6058], ["H", "2i", 0.2539, 0.1391, 0.2564], ["H", "2i", 0.2825, 0.0502, 0.4019], ["H", "2i", 0.2837, 0.7147, 0.5236], ["H", "2i", 0.4266, 0.1565, 0.3271], ["F", "2i", 0.0672, 0.7544, 0.8561], ["F", "2i", 0.0801, 0.1257, 0.9802], ["F", "2i", 0.1524, 0.8716, 0.2001], ["F", "2i", 0.2231, 0.5019, 0.4882], ["F", "2i", 0.2454, 0.0421, 0.6539], ["F", "2i", 0.3148, 0.3648, 0.9551], ["F", "2i", 0.4278, 0.4836, 0.6833], ["F", "2i", 0.4476, 0.6318, 0.8707], ["F", "2i", 0.4563, 0.0249, 0.8478]]}}, "values": {"formation_energy_eV_per_atom": -0.518, "energy_above_hull_meV_per_atom": 415, "cohesive_energy_eV_per_atom": 4.87, "band_gap_eV": 3.92, "gap_is_direct": false, "least_direct_gap_eV": 3.94, "density_g_per_cm3": 2.17, "volume_Å3_per_atom": 10.76, "magnetic_order": "none", "formation_energy_with_spin_orbit_eV_per_atom": -0.518, "band_gap_with_spin_orbit_eV": 3.92, "least_direct_gap_with_spin_orbit_eV": 3.94, "covalent_groups_of_non_metals_per_formula_unit": {"CH3": 3, "C12F9": 1}, "dimensions_of_bonding": 0, "is_polar": false, "nearest_neighbours_Å": {"C–H": 1.09, "C–F": 1.33, "C–C": 1.38, "Sn–C": 2.14}, "neighbours": {"Sn": "4 C (3 at 2.14 and 1 at 2.19 Å) [SnC₄ tetrahedron, angles 101 to 118°]", "C1, C4 and C8": "3 H at 1.09 Å and 1 Sn at 2.14 Å", "C2, C3, C5, C7, C9, C10, C11, C12 and C15": "1 F at 1.33 to 1.35 Å and 2 C at 1.38 to 1.39 Å", "C6": "2 C at 1.38 Å (116° apart) and 1 Sn at 2.19 Å", "C13 and C14": "3 C at 1.39 to 1.47 Å", "H1, H2, H3, H4, H5, H6, H7, H8 and H9": "1 C at 1.09 Å", "F1, F2, F3, F4, F5, F6, F7, F8 and F9": "1 C at 1.33 to 1.35 Å"}, "lowest_mixture_of_other_formulas": [{"formula": "C", "share_of_atoms": 0.422}, {"formula": "HF", "space_group": "Cmc2_1", "share_of_atoms": 0.372, "formation_energy_eV_per_atom": -1.678, "structure_is_from": "our own calculations"}, {"formula": "Sn3F8", "space_group": "P2_1/c", "share_of_atoms": 0.108, "formation_energy_eV_per_atom": -2.616, "structure_is_from": "the Materials Project"}, {"formula": "CH4", "space_group": "I-43m", "share_of_atoms": 0.098, "formation_energy_eV_per_atom": -0.258, "structure_is_from": "the Materials Project"}], "energy_above_that_mixture_meV_per_atom": 415}, "measured": ["Measured at 140 K: a = 6.764 Å, b = 11.225 Å, c = 11.284 Å, α = 66.84°, β = 83.12° and γ = 81.09° (Martin et al., Dalton Transactions, 2009; COD 7000581). The relaxed volume is 5.8% smaller. In the measured cell, the relaxed fractional coordinates put every atom but H within 0.26 Å of its measured place, and every H within 0.49 Å. A measured place of H is often rough, above all where it was found with X-rays, which hardly see H and put it too near the atom that it is bonded to."], "notes_on_the_results": {"notes": ["DFT reaches this structure both by itself and after a learned potential has taken the relaxation's first steps. No distortion of lower symmetry was looked for, except any that an order of spins or orbitals brings, so the crystal may be unstable against one.", "Its volume ends 6% smaller than in the measured structure from which it began. The calculation leaves out thermal and zero-point expansion.", "The strongest bonds, judged by their lengths, form separate SnC₁₅H₉F₉ groups, and the shortest contact between those is H–H at 2.22 Å. Between atoms other than H it is F–F at 2.79 Å.", "The formation energy is relative to grey Sn, graphite, H₂ molecules and F₂ molecules.", "No moments survive from a start with parallel spins.", "The band gap is indirect, from the zone-boundary point k = (0, 0, 0.5) to the zone-boundary point k = (0.5, 0.5, 0.5). The least direct gap lies at the zone-boundary point k = (0.5, 0.5, 0.5). Here k is in the reciprocal axes of the conventional cell."]}, "run_times": {"relaxation_and_ground_state": ["The learned potential PET-MAD, first guess at the structure, which DFT may not use (68 atoms): 42 s on 4 vCPUs (AMD EPYC).", "r²SCAN+rVV10 single point, 3 runs (68 atoms, 12 k-points): from 8 s to 33 s (spin-polarised) on 16 vCPUs (Intel Xeon), summing to 71 s.", "r²SCAN+rVV10 relaxation, 3 runs (68 atoms): from 39 s (12 k-points, 15 steps) to 50 s (12 k-points, 14 steps) on 16 vCPUs (Intel Xeon), summing to 2.2 min.", "r²SCAN+rVV10 single point with band energies, 2 runs (68 atoms, 12 k-points): 33 s (bands at 30 k-points) and 43 s (bands at 66 k-points) on 16 vCPUs (Intel Xeon).", "r²SCAN+rVV10+SOC single point with band energies (68 atoms, 12 k-points, bands at 13 k-points): 43 s on 16 vCPUs (Intel Xeon).", "Together these used 89 vCPU-minutes."]}}